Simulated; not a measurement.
{"material": "amorphous As₁₅S₈₅", "nominal_atomic_percent": {"As": 15.0, "S": 85.0}, "how_its_cells_were_made": "A learned potential (a NEP) cooled 6 melts of about 100 atoms (starting temperature 1200 K) at 0.7 K/ps, under 0.3 GPa, and another, PET-MAD, annealed them. VASP, in r²SCAN+rVV10 without spin, then relaxed each glass's atoms and volume at 0 K. The melts were cooled under a load, which was chosen to bring six trial glasses near their measured densities. So fast a quench leaves more disorder than a real glass has, and the composition may really crystallise or unmix.", "cells": 6, "density": {"method": "The volume that VASP's r²SCAN+rVV10 gave after the learned potential's quench.", "known_error": "It was about 4% under the measured density in 32 chalcogenide glasses and films.", "g_per_cm3": 2.35}, "thermal_conductivity": {"method": "Calculated by the harmonic theory of Allen and Feldman, in r²SCAN+rVV10 without spin, by our plane-wave PAW DFT code. That relaxed each cell's atoms again at its volume, to 0.003 eV/Å, and found its force constants by perturbation theory, at 300 eV and Γ. They were interpolated to 4×4×4 wavevectors, with the long-ranged forces of the Born charges. Those forces are left out in cell 2, where the filled and empty levels at that k-point, which may be a defect's, lie within 0.5 eV, and the levels there are smeared by 0.05 eV. A mode's diffusivity sums its couplings to the others by the heat flux, and we gave that sum's delta function a Gaussian's standard deviation of 0.59 to 0.64 meV, which is four spacings of the lower half of the modes. The modes have Bose–Einstein statistics, and the structure is frozen at every temperature. Anharmonicity, the long free paths of sound waves, any electrons' heat and a film's interfaces are left out.", "known_error": "It usually reads low, and it failed its check on changes. For about 35 chalcogenide glasses and films at room temperature, it gave a median of about 0.75 of the measured value, and 0.6 to 1.15 for eight in ten. Most bulk selenides read about 0.7, as did Ge₂Sb₂Te₅, the best-measured film, while one laboratory's films and two Te-rich glasses mostly read high. It followed the changes among bulk Ge–Ga–Se glasses, but among like tellurides it did worse than assuming none. Other temperatures are unchecked, and many such glasses soften or crystallise below 600 K.", "numerical_tests": "In tests on about ten chalcogenide cells, another k-point moved the value at 300 K by up to 4%, and the recommended 500 eV by about 1% at most. Leaving out the Born charges' forces lowered it by 2 to 6%. VASP's force constants, with our own sum, gave 7% more in one cell. Twice the atoms moved GeSe₂'s by −1 ± 3%.", "cautions": ["Some of these results are doubtful; see the notes after them."], "at_300_k_w_per_m_k": 0.151, "its_standard_error_over_the_cells": 0.004, "by_cell_at_300_k_w_per_m_k": {"1": 0.144, "2": 0.161, "3": 0.166, "4": 0.139, "5": 0.15, "6": 0.146}, "thermal_diffusivity_at_300_k_mm2_per_s": 0.112, "by_temperature_w_per_m_k": {"100 K": 0.136, "150 K": 0.144, "200 K": 0.148, "250 K": 0.15, "300 K": 0.151, "400 K": 0.152, "500 K": 0.153, "600 K": 0.153}, "notes_on_the_results": {"cautions": ["In cells 2, 3, 4 and 5, some interpolated modes away from Γ are imaginary, and are left out."]}}, "minimum_thermal_conductivity": {"method": "Cahill and Pohl's formula, for comparison, with the speeds of sound from Voigt's averages of VASP's r²SCAN+rVV10 elastic constants. For those a learned potential proposed how the ions follow a strain.", "known_error": "It reads high. For about 35 chalcogenides, the value at 300 K was a median 1.3 times the measured one, and 1.1 to 2.1 for eight in ten. Such cells' Young's moduli average about 14% under the measured ones, so the speeds are probably a little low.", "longitudinal_and_transverse_speeds_km_per_s": [2.41, 1.27], "at_300_k_w_per_m_k": 0.3, "at_high_temperature_w_per_m_k": 0.3}, "thermodynamics": {"method": "Our harmonic sums over the same r²SCAN+rVV10 modes of our DFT code, at constant volume.", "known_error": "They weren't checked against measurements. They leave out anharmonicity, expansion, the glass transition and the configurational entropy.", "heat_capacity_j_per_g_k": {"100 K": 0.346, "150 K": 0.442, "200 K": 0.505, "250 K": 0.546, "300 K": 0.572, "400 K": 0.602, "500 K": 0.618, "600 K": 0.627}, "vibrational_entropy_at_300_k_j_per_k_and_mole_of_atoms": 33.3, "zero_point_energy_mev_per_atom": 41.2}, "vibrations": {"method": "Our sums over the same harmonic r²SCAN+rVV10 modes and Allen–Feldman diffusivities of our DFT code, with the cells pooled. A participation ratio is 1 where all atoms share a mode's energy equally.", "known_error": "They weren't checked against measurements. In four cells of various glasses, VASP's wavenumbers agreed within about 5 cm⁻¹ (root mean square). So small a cell describes the lowest band poorly, and overstates a localised mode's participation ratio.", "columns": ["per cent of the modes", "their mean diffusivity in mm²/s", "per cent of the conductivity at 300 K", "their mean participation ratio at Γ", "per cent of the infrared intensity at Γ, by the Born charges of cells 1, 3, 4, 5 and 6"], "by_wavenumber_per_cm": {"0 to 50": [12.6, 0.353, 44.9, 0.48, 0.5], "50 to 100": [17.7, 0.193, 34.1, 0.45, 2.3], "100 to 150": [12.4, 0.095, 11.6, 0.33, 4.3], "150 to 200": [9.9, 0.054, 5.1, 0.23, 5.5], "200 to 250": [8.9, 0.021, 1.7, 0.12, 5.3], "250 to 300": [4.0, 0.005, 0.2, 0.05, 10.1], "300 to 350": [8.7, 0.017, 1.3, 0.08, 39.1], "350 to 400": [8.1, 0.011, 0.7, 0.07, 15.3], "400 to 450": [5.2, 0.004, 0.1, 0.05, 5.9], "450 to 500": [9.5, 0.004, 0.3, 0.05, 6.7], "500 to 550": [2.5, 0.002, 0.0, 0.03, 1.9], "550 to 600": [0.1, 0.0, 0.0, 0.03, 0.0], "600 to 650": [0.2, 0.002, 0.0, 0.02, 3.0]}}, "dielectric_response": {"method": "Perturbation theory in r²SCAN+rVV10 by our DFT code, on one shifted k-point, with the ions' part from the harmonic modes at Γ. One soft mode can dominate that part in a cell, so these are medians over cells 1, 3, 4, 5 and 6.", "known_error": "These weren't checked against measurements, and defect levels in a quenched cell's gap can inflate them. In 99 chalcogenide cells the electronic constant was a median 6% above that of a method in VASP, and the static one 9%.", "electronic_dielectric_constant": 5.03, "static_dielectric_constant": 5.93, "mean_born_charges_e": {"As": 1.49, "S": -0.27}}, "run_times": ["r²SCAN+rVV10 relaxation, perturbation theory with a field and Allen–Feldman sums in our DFT code, 5 runs (97 to 104 atoms): 528 to 667 s each on 16 vCPUs (AMD EPYC, Intel Xeon).", "r²SCAN+rVV10 relaxation, perturbation theory and Allen–Feldman sums in our DFT code (97 atoms): 471 s on 16 vCPUs (AMD EPYC)."]}